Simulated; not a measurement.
{"formula": "La3CuGeSe7", "space_group": "P6_3", "property": "doping limits", "method": {"name": "r²SCAN+rVV10 supercells of the charged native defects, at one k-point, corrected for their size, and set against HSE06's band edges", "program": "VASP 6.6.1, with our DFT code for the band edges and the permittivity, and pydefect 0.10.1 for the correction", "known_error": "Where two crystals' limits differed by 0.75 eV or more, the one with the lower value had reached the higher measured carrier density in 26 of 26 p-type pairs, mostly against three oxides, and 36 of 47 n-type ones, and in wide gaps the limits can be too hopeful by 0.7 eV or more."}, "notes": ["A limit is the Fermi level at which the first of these native defects costs nothing, and says nothing of whether a dopant dissolves or is shallow.", "The remaining notes are on the crystal's structure and ground state.", "r²SCAN+rVV10 puts Cu's and Ag's filled d levels too high, so such a compound's gap is typically 0.6 to 1.1 eV too narrow, and can close."], "structure": {"cell": {"a": 10.718, "c": 6.154}, "sites": [["La", "6c", 0.1306, 0.3562, 0], ["Cu", "2a", 0, 0, 0.0274], ["Ge", "2b", "1/3", "2/3", 0.4147], ["Se", "2b", "1/3", "2/3", 0.7924], ["Se", "6c", 0.0926, 0.2524, 0.5165], ["Se", "6c", 0.1006, 0.5797, 0.2644]], "relaxed_in": "r²SCAN+rVV10", "starting_structure": "a measured one from the Crystallography Open Database"}, "values": {"host_band_gap_eV": 2.15, "p_type_limit_above_valence_band_eV": -0.12, "n_type_limit_below_conduction_band_eV": 0.43, "growth_for_these_limits": "the best for each doping"}, "ground_state": {"method": "r²SCAN+rVV10", "program": "our DFT code", "energy_above_hull_meV_per_atom": 0, "magnetic_order": "none"}, "notes_on_the_results": {"notes": ["The limits are from vacancies of La, Cu, Ge and Se; the vacancy of a whole GeSe₄ ion; interstitial La, Cu, Ge and Se; the antisites Se on La, Se on Cu, Se on Ge, La on Se, La on Cu, Cu on Se, Ge on La, Ge on Cu, La on Ge, Cu on La, Cu on Ge and Ge on Se. Net charges are in brackets, with any spin. With its electrons paired, each is taken at its usual charges, or, if it has none, at growing charges of both signs, up to one that is too great for it, and beyond 4 only as far as its ions' full charges lead. Unpaired electrons are tried where one of those states has a level for them. A listed state needn't be the defect's stable one anywhere in the gap, and at a high charge may include carriers that the host traps beside it. No molecular ion was calculated as an interstitial. The supercell has 48 atoms, and its images lie 10.7 Å apart. There, at one mean-value k-point, away from Γ, VASP relaxed 132 defect structures with PBEsol, and then, with r²SCAN+rVV10, each defect's best at each charge that it held. A relaxation stops, often at its first step in the second functional, once it is predicted to gain under 4 meV more in the first or 8 meV in the second, and that gain is counted. One that runs out of steps may have up to 50 meV left. The size correction (after Kumagai and Oba) uses a static permittivity of 15.0 to 16.9 by axis.", "Aligned by the mean electrostatic potential, HSE06's valence-band top lies 0.34 eV below r²SCAN+rVV10's, and its conduction-band bottom 0.27 eV above r²SCAN+rVV10's, whose gap is 1.54 eV with the supercell's settings. The chemical potentials are bounded by the crystal's competing phases, calculated in our DFT code with r²SCAN+rVV10 at 0 K. Any lower form of its own formula is ignored.", "p-type limit: −0.12 eV, counted from the valence-band top into the gap, and so inside the band. Only with the Fermi level there would Ge on Cu (3+) and interstitial Cu (+) cost nothing. By HSE06's edges that is too near the edge to tell whether p-type doping is hindered. This is in the growth that favours p-type doping most, with chemical potentials, counted from the elements at 0 K, of −5.40 eV for La, −0.06 eV for Cu, −0.91 eV for Ge and −0.37 eV for Se, in equilibrium with solid La₁₀Se₁₉ from the Materials Project, solid Cu₃Se₂ from the Materials Project and solid LaCuSe₂ from the Materials Project.", "In that growth, with the Fermi level at the valence-band top, the formation energies, in the order in which the donors would pin it, are 0.35 eV for Ge on Cu (3+), 0.12 eV for interstitial Cu (+), 0.38 eV for Ge on Cu (2+, spin 1/2), 0.62 eV for the Se vacancy (2+), 1.70 eV for Cu on Se (3+), 1.16 eV for La on Cu (2+), 2.48 eV for the GeSe₄ vacancy (4+), 3.55 eV for La on Se (5+), 1.78 eV for interstitial Ge (2+), 3.69 eV for La on Se (4+, spin 1/2), 2.89 eV for interstitial La (3+), 1.00 eV for Ge on Cu (+), 3.33 eV for the GeSe₄ vacancy (3+, spin 1/2), 2.26 eV for Se on Ge (2+), 3.53 eV for La on Se (3+), 1.22 eV for Se on Cu (+), 1.49 eV for Cu on Se (+), 3.13 eV for Cu on Se (2+, spin 1/2), 1.67 eV for Se on Ge (+, spin 1/2), 1.78 eV for the Se vacancy (+, spin 1/2), 4.00 eV for interstitial La (2+, spin 1/2), 4.11 eV for La on Se (2+, spin 1/2), 2.59 eV for Se on La (+), 2.75 eV for interstitial Ge (+, spin 1/2), 2.75 eV for Ge on La (+) and 5.87 eV for La on Se (+). Where a defect costs more at a greater charge, by these energies it never takes that charge with the Fermi level in the gap. Ge on Cu (3+) has 1 Cu at 2.40 Å and 3 Se at 2.41 Å, where Cu had 3 Se at 2.37 Å, and lies 0.9 Å off the site.", "n-type limit: 0.43 eV, counted from the conduction-band bottom into the gap. With the Fermi level there, the Cu vacancy (−) and Cu on Ge (3−) cost nothing. This is in the growth that favours n-type doping most, with chemical potentials, counted from the elements at 0 K, of −4.70 eV for La, −0.08 eV for Cu, 0.00 eV for Ge and −0.80 eV for Se, in equilibrium with elemental Ge and solid La₂Se₃ (structure by analogy).", "In that growth, with the Fermi level at the conduction-band bottom, the formation energies, in the order in which the acceptors would pin it, are −0.43 eV for the Cu vacancy (−), −1.29 eV for Cu on Ge (3−), −0.46 eV for Cu on Ge (2−, spin 1/2), −0.50 eV for the La vacancy (3−), −0.38 eV for the Ge vacancy (4−), 0.03 eV for Cu on La (2−), 0.46 eV for the Ge vacancy (3−, spin 1/2), 0.41 eV for the Se vacancy (2−), 0.69 eV for the La vacancy (2−, spin 1/2), 1.57 eV for Cu on Se (4−, spin 1/2), 0.40 eV for Ge on La (−), 1.29 eV for Se on La (3−), 2.33 eV for Se on La (5−), 1.88 eV for Se on La (4−, spin 1/2), 1.45 eV for Cu on Se (3−), 0.98 eV for Ge on Se (2−), 1.13 eV for interstitial Se (2−), 2.87 eV for La on Se (4−, spin 1/2), 1.68 eV for Se on La (2−, spin 1/2), 2.54 eV for La on Se (3−), 1.31 eV for La on Ge (−), 1.51 eV for Cu on La (−, spin 1/2), 1.81 eV for Cu on Se (−), 1.91 eV for Ge on Se (−, spin 1/2), 2.08 eV for interstitial Se (−, spin 1/2), 2.46 eV for Se on La (−) and 4.81 eV for La on Se (−). Where a defect costs more at a greater charge, by these energies it never takes that charge with the Fermi level in the gap. Around the Cu vacancy (−), its 3 nearest Se (at first 2.37 Å away) move about 0.05 Å outwards.", "Interstitial Ge (4+), interstitial Ge (3+), Se on La (3+), Se on La (2+), Se on Cu (3+) and Se on Cu (2+) are left out, since each doesn't hold that charge here, and takes electrons from the valence band or from distant atoms. The Se vacancy (−), La on Se (2−) and Cu on Se (2−) are left out, since each doesn't hold that charge here, and gives electrons to the conduction band or to distant atoms. Whether a defect holds a charge was tested only in PBEsol or r²SCAN, so a state that is left out might be held with the Fermi level between r²SCAN's band edge and HSE06's. The p-type limit lies beyond r²SCAN's own band edge, so such a state could pin the Fermi level sooner. A hole or an electron in a wide orbital that is made of a band's own states is taken to move with that band's edge from r²SCAN to HSE06. The formation energies above include that change, which is 0.68 eV for Se on Ge (2+), 0.27 eV for Cu on Se (2+, spin 1/2), 0.68 eV for Ge on La (+), 0.53 eV for Se on La (5−), 0.27 eV for Se on La (4−, spin 1/2) and 0.27 eV for La on Se (4−, spin 1/2)."]}, "run_times": {"this_property": ["Our DFT code, r²SCAN single point (24 atoms, 36 k-points): 44 s on 4 vCPUs (AMD EPYC).", "Our DFT code, r²SCAN single point (24 atoms, 96 k-points): 24 s on 16 vCPUs (AMD EPYC).", "Our DFT code, r²SCAN single point with band energies, 2 runs (24 atoms, 36 k-points): 26 s (bands at 18 k-points) and 40 s (bands at 38 k-points) on 16 vCPUs (AMD EPYC).", "Our DFT code, HSE06 single point with band energies (24 atoms, 36 k-points, bands at 4 k-points): 9.7 min on 32 vCPUs (AMD EPYC).", "Our DFT code, r²SCAN single point with band energies (24 atoms, 45 k-points, bands at 4 k-points): 46 s on 4 vCPUs (AMD EPYC).", "Our DFT code, r²SCAN DFPT Γ-point phonons, permittivity and Born charges with their ground state (24 atoms, 45 k-points, further k-points of its own for the field's response): 3.2 min on 16 vCPUs (AMD EPYC).", "pydefect, finite-size charge corrections, 186 runs: 2 to 4 s each on 4 vCPUs, summing to 6.8 min.", "Its runs, timed or not, include those on the perfect crystal, and any on an element, but not those behind its hull of competing phases."]}}